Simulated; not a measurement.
{"film": "amorphous In–Ga–Zn oxide (In:Ga:Zn = 1:3:6)", "defect": "one added O", "series": "Added O atoms in amorphous In–Ga–Zn oxide (In:Ga:Zn = 1:3:6), from site to site", "method": "Plane-wave PAW DFT in our DFT code, at the one k-point (¼, ¼, ¼) and at the film's own fixed lattice. r²SCAN found the structures, with the middle of a smooth cutoff at 330 eV in the searches and then at 540 eV. HSE06, DD-PBE0 and HISS are single points at those structures, at 510 eV. DD-PBE0 has 1/ε∞ = 0.288 of exact exchange, by the film's calculated ε∞, and HISS is a double range-separated hybrid. An even number of electrons was relaxed without spin, and then tested for a lower magnetic state in r²SCAN, but in the hybrids only at a peroxide's saddles with a narrow gap. \"HSE06, relaxed\" is no single point, but has each structure converged again in HSE06. At each charge DFT relaxed starting structures about the site. Where a first round of those gave a form of the wanted sort, with an even number of electrons, a learned potential proposed more. The lowest form of that sort was taken, which needn't be the lowest in the cell. Where hops were searched, it then settled, step by step, into any lower minimum that it reaches with its charge kept, either over less than 0.2 eV or, if that minimum is no hop away, by a way no higher than its lowest hop. The film wasn't annealed about it. At −2 the added O is an oxide ion like the rest, and is taken to be the one that is left over when all O are matched to the perfect film's sites by the least movement. At 0 two O are bonded, as a peroxide. The first starts lay within about 3.5 Å of the chosen O, and were followed wherever they relaxed to. The charge −1, which has one hole within 4.2 Å of the added O, was searched from their forms. A single hole counts as trapped if two atoms have at least 0.45 of its spin in r²SCAN, by Hirshfeld's moments. r²SCAN tends to spread a hole, and to distort the film too little about it. It may find none where a hybrid would, and the hybrids' single points may bind one too weakly. That, or a missed form, would make the correlation energy U too low. So a hole was also relaxed in HSE06 directly, with the metals pushed back from one O near the defect, and the spin set there. It began from r²SCAN's lowest minimum, or from the form with no hole, and r²SCAN's starts may include its result. In \"HSE06, relaxed\", levels and comparisons between sites take the lower of the two forms, unless that hole went over 4.2 Å away. Where it's over 0.1 eV the lower, those comparisons leave out the other methods' values that involve this charge, as a film's means always do. They leave out those values in every method where HSE06's hole didn't stay at the defect, and r²SCAN's lies over 0.2 eV above one that spread or went elsewhere. A formation energy has the Fermi level at the same method's conduction edge, counts O from ½O₂ at rest, and has Kumagai and Oba's correction for a charge's images. A level (q/q′) is the Fermi level at which those charges' lowest forms tie. Unless they say otherwise, levels are counted from the same method's conduction edge in the perfect cell, with its atoms at rest, so a positive one is in the band. The valence edge is that cell's highest filled level, and a level under it means that the holes would rather be in the band. Two charges' forms may lie at different places, and what is calculated from both then includes the energy of that move. The edges are from a 2×2×2 mesh through Γ. Electrons that spread over more than a quarter of the atoms are the band's, and give no value. Atoms' charges and spins, lengths and harmonic wavenumbers are r²SCAN's, the last with all but the defect's own atoms held. A free energy adds the ideal gases, those atoms' modes and an O₂'s spin states, less the chosen O's three modes for each O of the film that those atoms include or replace, and no other change in the film's vibrations or edges. To see whether the glass itself had relaxed, each of r²SCAN's forms was undone and relaxed, which can miss a gain. A form one hop away wasn't, and may include one. It's the end of a hop that was recorded, and others may end lower. In, Ga and Zn count as bonded to O, F or N within 2.65, 2.35 and 2.5 Å, and to Cl within 0.35 more. Two anions are bonded within 2.1 Å, or 2.3 with Cl. A metal's count of O leaves out an added O₂. Its bond to O is broken or made if it passes that length by 0.15 Å on both sides. Coordinates are in Å from the middle of the defect's anions, or from the O that has most of a lone hole, as are a form's distances to the chosen site and to other forms. The film's change leaves out any atom that is added or taken out, with its bonds.", "film's_making": "The film is modelled by 8 cubic, periodic and stoichiometric cells of 154 atoms, with no surface and no hydrogen of their own. A learned potential cooled each from a melt, at 10 K/ps from 1,900 to 700 K, at no pressure. r²SCAN relaxed the cells to zero pressure, though a cube keeps a shear stress of about 1 GPa, and aged them: it put a vacancy (neutral, and +2) or a proton at each O, or a hydride beside each metal atom, relaxed, undid that and relaxed again, and kept any form that was over 0.04 eV lower with no O–O or metal–metal bond. A wider search can still find lower ones. A sputtered or ALD film isn't made so, and its structure may differ.", "known_errors": "At 30 sites of ten such defects in three compositions, r²SCAN's search was repeated with up to twice the starts and other random shakes. Of their 55 forms, 51 kept their energy within 0.05 eV. The other four differed by 0.3 to 0.5 eV (20 to 35% of r²SCAN's mean gap), two each way, so a search can miss a lower form. In cells four times as large, relaxed again in r²SCAN at the lower cutoff and with no new search, 55 formation energies moved by 0.13 eV, and 39 levels by 0.12 (root mean squares; both about 9% of that gap). Those of charged added O, of two holes and of two trapped electrons moved by up to 0.5. At the same structures, 16 r²SCAN levels differed in VASP by 0.04 eV, and 47 formation energies by 0.08 (root mean squares; 3 and 6% of that gap). From each method's conduction edge, 27 two-electron levels of added O, and of N, F or Cl in an O's place, lay on average 0.60 eV higher in r²SCAN than in the RPA with G₀W₀'s edge, and 0.42 higher in HSE06 (20 and 14% of G₀W₀'s gap). DD-PBE0's and HISS's differed from the RPA's by 2 and 4% of it (root mean squares).", "lab_check": "No energy or level of this defect in an amorphous film was compared with a measurement, so those and their trends with composition are unchecked. We found no sound measured energy of a peroxide of In, Ga or Zn. In crystals, the enthalpies of making Li₂O₂, SrO₂ and BaO₂ from their metals' oxides and O₂ were compared with measured ones, at 298 K and with r²SCAN's harmonic modes. HSE06's were too high by 0.29 eV for each added O (a root mean square; 49% of their size), which misses our bar of 0.2 eV, DD-PBE0's by 49%, HISS's by 41% and r²SCAN's by 27%. HSE06's changes between metals were off by 17% of the measured changes, within our bar of 50%. HSE06's gap of amorphous InGaZnO₄ is 21% under measured ones, and DD-PBE0's and HISS's are 8 to 9% over.", "cell": {"atoms": "In7 Ga21 Zn42 O84", "side_Å": 12.36, "film's_density_g/cm³": 5.44}, "site": "cell 5, site 106, an O that was chosen at random, apart from its cell's others", "cell's_gap_eV": {"r²SCAN": 1.35, "HSE06": 2.53, "DD-PBE0": 3.6, "HISS": 3.42, "HSE06, relaxed": 2.58}, "calculated_static_permittivity_in_the_correction": 11.7, "charges": [{"charge": "0", "starting_structures": "42", "it_is": "a peroxide ion", "bonds": ["O–O at 1.497 Å"], "its_anions": [{"atom": "O", "Bader_charge_e": -0.72}, {"atom": "O", "its_metals_(and_how_many_O_each_has)": "Zn at 2.05 Å (4 O), Zn at 2.06 Å (5 O), In at 2.65 Å (6 O)", "Bader_charge_e": -0.71}], "from_the_chosen_site_Å": 2.59, "film's_change": {"furthest_move": "Zn by 0.64 Å", "move_over_0.5_Å": "1 Zn"}, "its_own_atoms'_wavenumbers_cm⁻¹": [838, 493, 382, 346, 311, 207], "to_add_for_a_free_energy_eV": {"against": "0.2 bar of O₂"}}, {"charge": "−1", "starting_structures": "20, of which 13 spread the hole over many atoms", "its_anions": [{"atom": "O", "Bader_charge_e": -1.13, "spin": 0.31}], "atoms_with_at_least_0.1_of_the_hole's_spin": [{"atom": "O", "Bader_charge_e": -1.13, "spin": 0.31, "is_the_defect's_own_atom": true}, {"atom": "O", "its_metals_(and_how_many_O_each_has)": "Zn at 1.89 Å (4 O), Zn at 1.91 Å (4 O), Zn at 1.94 Å (5 O), Zn at 2.38 Å (5 O)", "Bader_charge_e": -1.21, "spin": 0.15, "from_the_first_Å": 2.52, "is_the_defect's_own_atom": false}], "from_the_chosen_site_Å": 6.8, "film's_change": {"furthest_move": "O by 1.19 Å", "move_over_0.5_Å": "3 O and 2 Zn", "bonds_broken": "1 Ga–O and 2 Zn–O", "bonds_made": "2 Zn–O"}, "of_which_the_images'_correction_in_r²SCAN_eV": 0.11, "the_hole_as_it_relaxed_in_HSE06_directly,_with_that_method's_lengths_and_spins": {"its_anions": [{"atom": "O", "its_metals_(and_how_many_O_each_has)": "Zn at 1.96 Å (4 O), Zn at 2.09 Å (5 O), In at 2.21 Å (6 O)", "spin": 0.77}], "atoms_with_at_least_0.1_of_the_hole's_spin": [{"atom": "O", "its_metals_(and_how_many_O_each_has)": "Zn at 1.96 Å (4 O), Zn at 2.09 Å (5 O), In at 2.21 Å (6 O)", "spin": 0.77, "is_the_defect's_own_atom": true}, {"atom": "O", "its_metals_(and_how_many_O_each_has)": "Ga at 1.84 Å (4 O), Zn at 1.97 Å (3 O), In at 2.08 Å (6 O)", "spin": 0.12, "from_the_first_Å": 2.37, "is_the_defect's_own_atom": false}], "from_the_chosen_site_Å": 6.23, "from_the_other_charges'_forms_Å": {"0": 6.0, "−2": 0.4}, "film's_change": {"furthest_move": "O by 1.58 Å", "move_over_0.5_Å": "8 O, 2 Zn, 1 In and 2 Ga", "bonds_broken": "1 In–O, 4 Ga–O and 5 Zn–O", "bonds_made": "1 In–O, 3 Ga–O and 3 Zn–O"}, "notes": ["This is from a second start. From the first, which isn't counted, the hole went to an O 5.7 Å away, where it lies 0.03 eV lower."]}}, {"charge": "−2", "starting_structures": "39", "it_is": "an oxide ion", "its_anions": [{"atom": "O", "its_metals_(and_how_many_O_each_has)": "Zn at 1.90 Å (4 O), Zn at 1.99 Å (5 O), In at 2.14 Å (5 O)", "Bader_charge_e": -1.28}], "from_the_chosen_site_Å": 6.51, "film's_change": {"furthest_move": "O by 1.47 Å", "move_over_0.5_Å": "10 O, 3 Zn, 1 In and 3 Ga", "bonds_broken": "2 In–O, 4 Ga–O and 5 Zn–O", "bonds_made": "1 In–O, 3 Ga–O and 3 Zn–O"}, "its_own_atoms'_wavenumbers_cm⁻¹": [541, 427, 349], "of_which_the_images'_correction_in_r²SCAN_eV": 0.28, "to_add_for_a_free_energy_eV": {"against": "0.2 bar of O₂"}}], "between_the_charges'_forms_in_r²SCAN_Å": {"0 and −1": 6.3, "0 and −2": 6.1, "−1 and −2": 0.4}, "levels_from_the_conduction_edge_eV": {"(0/−2)": {"HSE06, relaxed": -1.54}, "(0/−1)": {"HSE06, relaxed": -1.08}, "(−1/−2)": {"HSE06, relaxed": -2.0}}, "those_levels_over_the_valence_edge_eV": {"(0/−2)": {"HSE06, relaxed": 1.04}, "(0/−1)": {"HSE06, relaxed": 1.5}, "(−1/−2)": {"HSE06, relaxed": 0.58}}, "correlation_energy_U,_the_second_electron's_level_less_the_first's_eV": {"HSE06, relaxed": -0.92}, "stablest_of_these_charges_at_the_conduction_edge,_before_any_hop": {"r²SCAN": "−2", "HSE06": "−2", "DD-PBE0": "−2", "HISS": "−2", "HSE06, relaxed": "−2"}, "those_methods_agree_on_it": true, "notes": ["At charge −2, this is the form into which it settled while its hops were searched, 0.50 eV under the first search's lowest in r²SCAN.", "At charge −2, the film doesn't go back once the defect is undone, but in r²SCAN stays 0.09 eV over where it began.", "At charge −1, r²SCAN's search also reached a form that is 0.36 eV lower, but isn't counted, as it spreads its hole over many atoms."], "note_on_the_runs": "A run of rough relaxations has up to four, with the time of all and the steps of the longest.", "run_times": ["rough r²SCAN relaxations of a search, in our DFT code, 51 runs (154 to 155 atoms): 81 to 1,848 s each on 4 vCPUs (AMD EPYC, AMD EPYC 9755, Intel Xeon).", "relaxations with a learned potential, and not DFT, 2 runs (155 atoms): 5 to 6 s each on one shared H100.", "r²SCAN relaxation and single point, in our DFT code, 9 runs (154 to 155 atoms): 118 to 356 s each on 8 vCPUs (AMD EPYC, AMD EPYC 9755, Intel Xeon).", "single points in HSE06, DD-PBE0, HISS, with the search for lower states, in our DFT code, 5 runs (155 atoms): 36 to 191 s each on one H100.", "HSE06 relaxation and single point, in our DFT code, 9 runs (155 atoms): 22 to 78 s each on one H100.", "r²SCAN force constants by finite differences, in our DFT code, 4 runs (154 to 155 atoms): 140 to 446 s each on 8 vCPUs (AMD EPYC, AMD EPYC 9755, Intel Xeon).", "the molecule O₂ in each method, in our DFT code (2 atoms): 270 s on 8 vCPUs (AMD EPYC).", "r²SCAN relaxation and single point, in our DFT code (154 atoms): 11 s on one H200.", "single points in HSE06, DD-PBE0, HISS, with the search for lower states, in our DFT code (154 atoms): 50 s on one H200.", "HSE06 relaxation and single point, in our DFT code (154 atoms): 19 s on one H200.", "single points in r²SCAN, HSE06, DD-PBE0, HISS, with the search for lower states, in our DFT code (154 atoms): 94 s on one H200.", "single points in HSE06, with the search for lower states, in our DFT code (154 atoms): 34 s on one H200."]}